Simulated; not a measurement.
{"formula": "Nb6Mo5Pt", "space_group": "Immm", "property": "relaxed structure and formation energy", "method": {"name": "r²SCAN", "program": "dft", "known_error": "On alloys and other crystals with few anions or none in our tests, it missed measured formation enthalpies by 0.05 eV per atom and volumes by 1.5% on average. Its competing phases and elements may have used any of our builds. Put on one zero, their energies agreed within 0.13 meV per atom in nine of ten, but about one magnetic run in fifty ended in another state."}, "notes": ["A learned potential took the relaxation's first steps, and DFT finished it. No distortion of lower symmetry was looked for, except any that an order of spins or orbitals brings, so the crystal may be unstable against one.", "The values with spin–orbit coupling rest on a further run, with no atom moved. All the others leave it out.", "The hull is built from a list of measured and predicted phases of these elements, in the same method. Most of those were relaxed by a learned potential and then loosely by DFT, which in a few left the potential's cell as it was.", "In our tests the cohesive energies of 22 transition metals missed by 0.4 eV per atom on average, and a compound carries its elements' errors in proportion.", "The states at the Fermi level are averaged over about 0.1 eV.", "A label such as Nb1 counts that element's sites, in the structure's order.", "The formation energy is relative to bcc Nb, bcc Mo and fcc Pt.", "Our list of phases has no other structure of this formula, so none was compared."], "values": {"formation_energy_eV_per_atom": -0.232, "energy_above_hull_meV_per_atom": 4, "cohesive_energy_eV_per_atom": 6.27, "band_gap_eV": 0.0, "states_at_fermi_level_per_eV_per_atom": 0.47, "unenhanced_sommerfeld_coefficient_mJ_per_K2_per_mol_of_atoms": 1.11, "density_g_per_cm3": 10.24, "volume_Å3_per_atom": 16.65, "magnetic_order": "none", "formation_energy_with_spin_orbit_eV_per_atom": -0.233, "band_gap_with_spin_orbit_eV": 0.0, "states_at_fermi_level_with_spin_orbit_per_eV_per_atom": 0.47, "dimensions_of_bonding": 3, "is_polar": false, "nearest_neighbours_Å": {"Nb–Mo": 2.76, "Nb–Pt": 2.82}, "neighbours": {"Nb1": "6 Mo (4 at 2.76 and 2 at 2.77 Å), 2 Pt at 2.82 Å and 6 Nb (1 at 3.11, 4 at 3.24 and 1 at 3.32 Å)", "Nb2": "7 Mo at 2.76 to 2.80 Å, 1 Pt at 2.83 Å and 6 Nb (3 at 3.17, 2 at 3.24 and 1 at 3.26 Å)", "Mo1": "8 Nb (4 at 2.76 and 4 at 2.80 Å), 2 Pt at 3.21 Å and 4 Mo at 3.22 Å", "Mo2": "8 Nb (4 at 2.76 and 4 at 2.77 Å) and 6 Mo (4 at 3.22 and 2 at 3.25 Å)", "Mo3": "8 Nb (2 at 2.77, 2 at 2.79 and 4 at 2.80 Å), 2 Pt at 3.18 Å and 4 Mo (2 at 3.22 and 2 at 3.25 Å)", "Pt": "8 Nb (4 at 2.82 and 4 at 2.83 Å) and 6 Mo (4 at 3.18 and 2 at 3.21 Å)"}, "lowest_mixture_of_other_formulas": [{"formula": "Nb2Mo3", "space_group": "I4/mmm", "share_of_atoms": 0.694, "formation_energy_eV_per_atom": -0.128, "structure_is_by_analogy": true}, {"formula": "Nb3Pt", "space_group": "Pm-3n", "share_of_atoms": 0.278, "formation_energy_eV_per_atom": -0.457, "structure_is_from": "the Materials Project"}, {"formula": "NbPt", "space_group": "P4/mmm", "share_of_atoms": 0.028, "formation_energy_eV_per_atom": -0.71, "structure_is_by_analogy": true}], "energy_above_that_mixture_meV_per_atom": 4}, "structure": {"cell": {"a": 4.554, "b": 6.429, "c": 13.652}, "sites": [["Nb", "4g", 0, 0.2417, 0], ["Nb", "8l", 0, 0.2536, 0.3308], ["Mo", "2b", 0, 0.5, 0.5], ["Mo", "4i", 0, 0, 0.1673], ["Mo", "4j", 0.5, 0, 0.3373], ["Pt", "2c", 0.5, 0.5, 0]], "relaxed_in": "r²SCAN", "before_relaxation": {"source": "a calculated one from the Alexandria database", "space_group": "Immm", "cell": {"a": 4.58, "b": 6.452, "c": 13.72}, "sites": [["Nb", "4g", 0, 0.2419, 0], ["Nb", "8l", 0, 0.2539, 0.3309], ["Mo", "2b", 0, 0.5, 0.5], ["Mo", "4i", 0, 0, 0.1673], ["Mo", "4j", 0.5, 0, 0.3366], ["Pt", "2c", 0.5, 0.5, 0]]}}, "notes_on_the_results": {"notes": ["The relaxed crystal is itself among the listed phases, one from Alexandria.", "No lower state came from starting with parallel or opposed spins."]}, "run_times": {"relaxation_and_ground_state": ["The learned potential PET-MAD, first guess at the structure, which DFT may not use (12 atoms): 18 s on 4 vCPUs (AMD EPYC).", "r²SCAN single point, 9 runs (12 atoms): from 13 s (160 k-points, light settings) to 28 s (160 k-points, spin-polarised, light settings) on 4 vCPUs (AMD EPYC), summing to 3.0 min.", "r²SCAN single point, 2 runs: 9 s (12 atoms, 480 k-points) and 17 s (24 atoms, 80 k-points, spin-polarised, light settings) on 16 vCPUs (AMD EPYC).", "r²SCAN relaxation (12 atoms, 192 k-points, 5 steps): 14 s on 16 vCPUs (AMD EPYC).", "r²SCAN single point with band energies (12 atoms, 240 k-points, bands at 194 k-points): 13 s on 16 vCPUs (AMD EPYC).", "r²SCAN single point with density of states (12 atoms, 135 k-points, 1,080-point k-mesh for the density of states): 12 s on 16 vCPUs (AMD EPYC).", "r²SCAN+SOC single point with density of states (12 atoms, 135 k-points, 1,080-point k-mesh for the density of states): 46 s on 16 vCPUs (AMD EPYC).", "Together these used 43 vCPU-minutes."]}}